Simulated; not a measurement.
{"formula": "AgZn2GaO4", "space_group": "I-42m", "property": "quasiparticle band gap", "method": {"name": "G₀W₀ from r²SCAN with the DFT code's correction for the incomplete basis and the self-energy's off-diagonal terms, without phonons or spin–orbit coupling, but for the values that name the coupling", "program": "The DFT code, with the basis correction and the off-diagonal terms from", "known_error": "In our tests on 29 compounds of Ag, G₀W₀ from r²SCAN with the basis correction and the self-energy's diagonal alone missed 16 measured band gaps by 0.2 eV on average (by 7% in the median) and by 0.4 at worst, and was too wide in 4 and too narrow in 12. It lay from 0.27 eV below to 0.70 eV above the 13 measured optical gaps, which excitons can lower, and differed from them by 9% in the median. Spin–orbit coupling was included in those tests. This record also has the off-diagonal terms, which usually narrow the gaps of Zn's oxides. With them, we have no test against measurement on like compounds."}, "notes": ["For the gap with spin–orbit coupling, each band edge is moved as the coupling moves it in r²SCAN.", "Excitons absorb light below this gap: by some tens of meV in a covalent semiconductor, by up to several tenths of an eV in an oxide, and by 1 to 4 eV where molecular ions or separate groups, such as NO₂⁻ or VO₄³⁻, hold them.", "Coordinates of k are in the reciprocal axes of the conventional cell."], "structure": {"cell": {"a": 4.84, "c": 8.588}, "sites": [["Ag", "2a", 0, 0, 0], ["Zn", "4d", 0, 0.5, 0.25], ["Ga", "2b", 0, 0, 0.5], ["O", "8i", 0.2091, 0.2091, 0.3637]], "relaxed_in": "r²SCAN", "starting_structure": "a calculated one from the Alexandria database"}, "values": {"band_gap_eV": 2.09, "gap_type": "indirect", "valence_top_at": "near k = (0.34, 0, 1)", "conduction_bottom_at": "Γ", "least_direct_gap_eV": 2.37, "least_direct_gap_at": "Γ", "numerical_error_eV": 0.29, "quasiparticle_weight_at_valence_top": 0.73, "quasiparticle_weight_at_conduction_bottom": 0.8, "gap_between_the_same_states_in_r²SCAN_eV": 0.48, "gap_between_the_same_states_with_bare_exchange_eV": 9.5, "band_gap_with_spin_orbit_eV": 2.05, "least_direct_gap_with_spin_orbit_eV": 2.33}, "ground_state": {"method": "r²SCAN", "program": "dft", "energy_above_hull_meV_per_atom": 79, "band_gap_eV": 0.48, "magnetic_order": "none"}, "notes_on_the_results": {"notes": ["On 256 k-points, with the screening and the empty bands cut off at 100 eV, G₀W₀'s gap is an unconverged 1.38 eV between the two states that form the edges with the basis correction, but before the bands mix. Extrapolating the mesh, from 128 and 256 points, changes that by +0.05 eV. The DFT code's own correction for the incomplete basis, taken from two further runs on that finer mesh, one without it and one with it and with the program's own choice of bands and screening cutoff, changes it by +0.71 eV. The self-energy's off-diagonal terms, which let the bands mix, are from one more run on that mesh, and change the gap by −0.05 eV. An edge lies between the mesh's points, where the correction is interpolated. The numerical error is about ±0.29 eV, mostly from the basis. The basis's share of that error isn't measured for this crystal, but is taken as 40% of the correction, and at least 0.25 eV. That of the mixing isn't estimated, and is left out.", "G₀W₀ more than doubles r²SCAN's gap, so it depends more than usual on that start. In our tests on 14 such crystals (with an extrapolated basis), a start from HSE06 gave 0.1 to 1.3 eV more, with a median of 0.45.", "Where r²SCAN mixes Zn's filled 3d levels into the valence top, the off-diagonal terms can undo part of that and raise the top, though no second code has checked by how much.", "The weights Z, the gaps between the same states and any remark on the bands' order are for the states before they mix.", "The compact d levels of Ag and Zn converge very slowly with the basis in GW, so where they form a band edge, the gap rests on the DFT code's correction for that basis, and may be off by a few tenths of an eV. Its accuracy isn't established for Zn, where the error may be larger.", "The quasiparticle equation is linearised, but for the off-diagonal terms' effect, which is the difference between its roots with and without them. The weights Z are from the runs without the basis correction.", "The DFT code gives the quasiparticle levels and their correction for the basis, and our own scripts extrapolate them in k-points and interpolate them onto a denser mesh of k-points."]}, "run_times": {"this_property": ["G₀W₀@r²SCAN quasiparticle energies with their ground state, 2 runs (8 atoms, 268 bands, 100 eV screening cutoff): 18 s (4×4×4 k-mesh) and 36 s (128 k-points) on 4 vCPUs (AMD EPYC).", "G₀W₀@r²SCAN quasiparticle energies with their ground state (8 atoms, 256 k-points, 268 bands, 100 eV screening cutoff): 25 s on 16 vCPUs (AMD EPYC).", "r²SCAN single point with band energies, 2 runs (8 atoms, 245 k-points): 6 s (bands at 1 k-point) and 8 s (bands at 30 k-points) on 4 vCPUs (AMD EPYC).", "G₀W₀@r²SCAN quasiparticle energies without the basis correction, with their ground state (8 atoms, 256 k-points, 268 bands, 100 eV screening cutoff): 3.0 min on 4 vCPUs (Intel Xeon).", "G₀W₀@r²SCAN quasiparticle energies with the basis correction, with their ground state (8 atoms, 256 k-points, 187 bands, 100 eV screening cutoff): 3.4 min on 4 vCPUs (Intel Xeon).", "G₀W₀@r²SCAN quasiparticle energies with the basis correction and off-diagonal terms, with their ground state (8 atoms, 256 k-points, 187 bands, 100 eV screening cutoff): 4.0 min on 4 vCPUs (Intel Xeon).", "r²SCAN+SOC single point with band energies (8 atoms, 144 k-points, with a search for the band edges over many further k-points): 15 s on 4 vCPUs (Intel Xeon 6975P-C).", "Together these used 54 vCPU-minutes."]}}